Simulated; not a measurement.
{"formula": "KNdPdO3", "space_group": "C2/m", "property": "band gap", "method": {"name": "HSE06, without phonons or spin–orbit coupling", "program": "our DFT code", "known_error": "We have no test on such crystals, and in our tests on nine compounds of Pd, Pt or Ir without moments, none an oxide, fluoride or chloride, HSE06 missed the measured gap by 0.3 eV on average, either way."}, "notes": ["Real 4f levels can lie within the gap, and absorb light below it.", "Coordinates of k are in the reciprocal axes of the conventional cell.", "The remaining notes are on the crystal's structure and ground state.", "Nd is calculated as trivalent, with its 4f electrons held in the core, so their moment and levels are left out. Its PAW file is pslibrary's, regenerated with an added f projector that was set by agreement with VASP."], "structure": {"cell": {"a": 13.262, "b": 3.95, "c": 7.407, "beta": 105.07}, "sites": [["K", "4i", 0.1428, 0, 0.0648], ["Nd", "4i", 0.1495, 0, 0.5794], ["Pd", "4i", 0.4937, 0, 0.7268], ["O", "4i", 0.0063, 0, 0.3051], ["O", "4i", 0.3322, 0, 0.6346], ["O", "4i", 0.348, 0, 0.2188]], "relaxed_in": "r²SCAN", "starting_structure": "a measured one from the Crystallography Open Database"}, "values": {"band_gap_eV": 2.36, "gap_type": "indirect", "valence_top_at": "zone-boundary point k = (0.5, 0.5, 0)", "conduction_bottom_at": "zone-boundary point k = (1, 0, 0)", "least_direct_gap_eV": 2.6, "least_direct_gap_at": "zone-boundary point k = (1, 0, 0)"}, "ground_state": {"method": "r²SCAN", "program": "our DFT code", "energy_above_hull_meV_per_atom": 0, "band_gap_eV": 0.88, "magnetic_order_without_4f_moments": "none"}, "run_times": {"this_property": ["Our DFT code, HSE06 single point with band energies (12 atoms, 80 k-points, bands at 1 k-point): 81 s on 16 vCPUs (AMD EPYC)."]}}